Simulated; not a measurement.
{"formula": "Ba2ZnIn3Al4", "space_group": "P-4m2", "property": "Bader charges", "method": {"name": "r²SCAN, with Bader's analysis of the density", "program": "our DFT code", "known_error": "In our tests on over 100 crystals, our DFT code's and VASP's mean charges of an element differed by 0.01 e in the median, and by about 0.3 e at most, in perchlorates, where our DFT code's match a calculation with all the electrons."}, "notes": ["Sites are numbered by element in the order of the structure's list, and are given only where an element's atoms differ by 0.05 e or more.", "A Bader charge is not an oxidation state: in a salt it's usually smaller, and in an alloy it also counts how the atoms share the space.", "Our own script averages the atoms' charges, and gives any maximum of the density on a bond between two like atoms of a non-metal or metalloid to those atoms.", "Electrons between the atoms, as in an electride, count as an atom's unless the density has a maximum there."], "values": {"mean_charges_e": {"Ba": 1.2, "Zn": -0.56, "In": -1.06, "Al": 0.34}, "charges_of_unlike_sites_e": {"In1": -0.86, "In2": -1.17}, "mean_basin_volumes_Å3": {"Ba": 27.8, "Zn": 23.6, "In": 32.3, "Al": 20.0}}, "structure": {"cell": {"a": 4.691, "c": 11.629}, "sites": [["Ba", "2g", 0, 0.5, 0.2437], ["Zn", "1a", 0, 0, 0], ["In", "1b", 0.5, 0.5, 0], ["In", "2g", 0, 0.5, 0.6367], ["Al", "1c", 0.5, 0.5, 0.5], ["Al", "1d", 0, 0, 0.5], ["Al", "2g", 0, 0.5, 0.8755]], "relaxed_in": "r²SCAN", "starting_structure": "a calculated one from the Alexandria database"}, "ground_state": {"method": "r²SCAN", "program": "our DFT code", "energy_above_hull_meV_per_atom": 38, "magnetic_order": "none"}, "run_times": {"this_property": ["Our DFT code, r²SCAN single point with Bader charges (10 atoms, 384 k-points): 37 s on 4 vCPUs (AMD EPYC)."]}}